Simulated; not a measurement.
{"material": "GaN with As on 2.08% of the anion sites, stress-free", "series": ["Wurtzites with 1 As on anion sites, in a cell of 48 formula units, stress-free: the host changes", "GaN with n As on anion sites, in a cell of 48 formula units, stress-free: the number n changes"], "method": "Plane-wave PAW DFT in our DFT code, with static nuclei, in a neutral periodic cell of 48 formula units, Ga48N47As. Structures were searched with the learned potential PET-MAD, which also proposed the steps, and relaxed on r²SCAN+rVV10's forces at the k-point (¼, ¼, ¼). Values in r²SCAN, PBEsol and LDA are each relaxed again in that functional, on its own lattice, and HSE06's are single points on the r²SCAN+rVV10 structures. Energies, gaps and charges are taken on four k-points that include Γ, after a search for lower electronic states, which also tries spin in the main method, and in the others if the gap is narrow. A gap is between the last filled and the first empty level there, a defect's included. The smooth cutoff is centred at 570 eV, or 510 eV in HSE06. The cell's size and c/a are free, and it keeps its hexagonal or cubic shape. Coordinations are Hoppe's effective ones, with their weighted bond lengths. PET-MAD tried each compensating vacancy or guest anion on each site in turn, separately in each stress-free phase. The layered structure is the wurtzite's own cell, relaxed with each column's mean buckling held at zero, so it needn't be a minimum. Two cells' levels are lined up by the mean electrostatic potential at their N atoms. There is no vibrational, surface or interface energy.", "known_errors": ["The checks against measurements give mean differences, for r²SCAN+rVV10 unless another method is named. Our marks were set beforehand. A value's is in brackets, and changes between compositions or stresses have to be within 50% of their size, with 80% going the right way.", "The lattice constant a, against AlScN and GaScN films: 0.8% off on 13 values (mark 1%); the changes are 31% off; 9 of 9 go the right way. This met our marks.", "The ratio c/a, against AlScN, AlBN, GaScN and ZnMgO films: 0.9% off on 20 values (mark 1.5%); the changes are 33% off; 12 of 12 go the right way. This met our marks.", "The HSE06 gap, against AlScN, AlBN, AlYN and ZnMgO films: 12% off on 13 values (mark 10%); the changes are 39% off; 7 of 8 go the right way. This missed our marks.", "The dopant's share past which rock salt is lower than wurtzite, against where it first appears in films: 33% off on 4 values (mark 25%). This missed our marks. It's 49% against 35 to 40% in AlScN, 37% against 58% in ZnMgO, and 19% against 30% in AlCrN.", "Other dopants weren't checked, nor the effects of vacancies or strain.", "VASP's r²SCAN+rVV10 differs by 1% on 7 energies (of 339 meV per formula unit on average).", "In undoped crystals, on 33 energies (of 350 meV per formula unit on average), the differences from the RPA are 3% for r²SCAN+rVV10, 5% for r²SCAN, 9% for PBEsol, 6% for LDA and 4% for HSE06.", "A doped cell's stress-free phases are searched twice, the second time harder. So a lower form may remain.", "Another quasi-random arrangement of the dopants changed 36 energies between phases by 5% on average, and 27 meV per formula unit at most."], "energy_over_the_wurtzite_phase_meV_per_formula_unit": {"layered hexagonal (held flat)": {"r²SCAN+rVV10": 492.3, "r²SCAN": 495.6, "PBEsol": 468.9, "LDA": 488.3, "HSE06": 491.1, "methods_agree_on_the_sign": "yes"}, "rock salt": {"r²SCAN+rVV10": 920.3, "r²SCAN": 975.0, "PBEsol": 882.1, "LDA": 903.2, "HSE06": 985.1, "methods_agree_on_the_sign": "yes"}, "zinc blende": {"r²SCAN+rVV10": 10.6, "r²SCAN": 10.9, "PBEsol": 8.9, "LDA": 8.0, "HSE06": 15.7, "methods_agree_on_the_sign": "yes"}}, "lowest_of_these": {"r²SCAN+rVV10": "wurtzite", "r²SCAN": "wurtzite", "PBEsol": "wurtzite", "LDA": "wurtzite", "HSE06": "wurtzite"}, "changes": {"from": "GaN, stress-free", "the layered hexagonal (held flat) phase's energy over the wurtzite phase's, in meV per formula unit": {"r²SCAN+rVV10": 2.1, "r²SCAN": 0.2, "PBEsol": 0.8, "LDA": 1.3, "HSE06": 1.4, "methods_agree_on_the_sign": "too close to tell"}, "the rock salt phase's energy over the wurtzite phase's, in meV per formula unit": {"r²SCAN+rVV10": 29.0, "r²SCAN": 27.9, "PBEsol": 21.6, "LDA": 22.6, "HSE06": 30.0, "methods_agree_on_the_sign": "yes"}, "the zinc blende phase's energy over the wurtzite phase's, in meV per formula unit": {"r²SCAN+rVV10": -3.1, "r²SCAN": -3.1, "PBEsol": -2.7, "LDA": -2.8, "HSE06": -3.2, "methods_agree_on_the_sign": "yes"}, "the wurtzite phase's gap, in eV": {"r²SCAN+rVV10": -0.5, "r²SCAN": -0.5, "PBEsol": -0.5, "LDA": -0.52, "HSE06": -0.6, "methods_agree_on_the_sign": "yes"}, "the wurtzite phase's last filled and first empty levels, in eV": {"HSE06": [0.55, -0.06]}}, "phases": {"wurtzite": {"search": "PET-MAD relaxed 91 starts, of which 91 kept this phase, and r²SCAN+rVV10 refined 2.", "r²SCAN+rVV10": {"a_A": 3.193, "c_A": 5.203, "c_over_a": 1.629, "mean_u": 0.3766, "least_and_most_buckling_of_a_column_A": [0.48, 0.67], "volume_per_cation_site_A3": 22.97, "by_element": {"Ga": {"coordination": 4.0, "bond_A": 1.951, "bader_charge_e": 1.65}, "N": {"coordination": 4.0, "bond_A": 1.949, "bader_charge_e": -1.66}, "As": {"coordination": 4.0, "bond_A": 2.255, "bader_charge_e": -1.02}}}, "r²SCAN": {"a_A": 3.2, "c_A": 5.214}, "PBEsol": {"a_A": 3.199, "c_A": 5.214}, "LDA": {"a_A": 3.169, "c_A": 5.168}, "gap_eV": {"r²SCAN+rVV10": 1.87, "r²SCAN": 1.86, "PBEsol": 1.39, "LDA": 1.61, "HSE06": 2.66}, "lowest_sites_found": [{"what": "As", "bonded_sites": ["Ga", "Ga", "Ga", "Ga"]}]}, "layered hexagonal (held flat)": {"r²SCAN+rVV10": {"a_A": 3.313, "c_A": 4.786, "c_over_a": 1.445, "mean_u": 0.5, "least_and_most_buckling_of_a_column_A": [0.0, 0.0], "volume_per_cation_site_A3": 22.75, "by_element": {"Ga": {"coordination": 3.4, "bond_A": 1.93, "bader_charge_e": 1.69}, "N": {"coordination": 3.4, "bond_A": 1.93, "bader_charge_e": -1.7}, "As": {"coordination": 4.2, "bond_A": 2.292, "bader_charge_e": -1.04}}}, "r²SCAN": {"a_A": 3.313, "c_A": 4.84}, "PBEsol": {"a_A": 3.319, "c_A": 4.8}, "LDA": {"a_A": 3.291, "c_A": 4.747}, "gap_eV": {"r²SCAN+rVV10": 1.65, "r²SCAN": 1.66, "PBEsol": 1.19, "LDA": 1.4, "HSE06": 2.39}, "last_filled_and_first_empty_levels'_shifts_from_the_wurtzite_phase_eV": {"HSE06": [0.22, -0.05]}}, "rock salt": {"search": "PET-MAD relaxed 91 starts, of which 91 kept this phase, and r²SCAN+rVV10 refined 2.", "r²SCAN+rVV10": {"a_A": 4.239, "volume_per_cation_site_A3": 19.05, "by_element": {"Ga": {"coordination": 5.9, "bond_A": 2.113, "bader_charge_e": 1.74}, "N": {"coordination": 5.9, "bond_A": 2.111, "bader_charge_e": -1.75}, "As": {"coordination": 6.0, "bond_A": 2.323, "bader_charge_e": -1.02}}}, "r²SCAN": {"a_A": 4.248}, "PBEsol": {"a_A": 4.25}, "LDA": {"a_A": 4.212}, "gap_eV": {"r²SCAN+rVV10": 0.58, "r²SCAN": 0.56, "PBEsol": 0.03, "LDA": 0.03, "HSE06": 1.24}, "last_filled_and_first_empty_levels'_shifts_from_the_wurtzite_phase_eV": {"HSE06": [0.05, -1.36]}, "lowest_sites_found": [{"what": "As", "bonded_sites": ["Ga", "Ga", "Ga", "Ga", "Ga", "Ga"]}]}, "zinc blende": {"search": "PET-MAD relaxed 91 starts, of which 91 kept this phase, and r²SCAN+rVV10 refined 2.", "r²SCAN+rVV10": {"a_A": 4.513, "volume_per_cation_site_A3": 22.97, "by_element": {"Ga": {"coordination": 4.0, "bond_A": 1.951, "bader_charge_e": 1.64}, "N": {"coordination": 4.0, "bond_A": 1.949, "bader_charge_e": -1.65}, "As": {"coordination": 4.0, "bond_A": 2.256, "bader_charge_e": -0.99}}}, "r²SCAN": {"a_A": 4.522}, "PBEsol": {"a_A": 4.521}, "LDA": {"a_A": 4.48}, "gap_eV": {"r²SCAN+rVV10": 1.85, "r²SCAN": 1.84, "PBEsol": 1.38, "LDA": 1.6, "HSE06": 2.63}, "last_filled_and_first_empty_levels'_shifts_from_the_wurtzite_phase_eV": {"HSE06": [-0.17, -0.2]}, "lowest_sites_found": [{"what": "As", "bonded_sites": ["Ga", "Ga", "Ga", "Ga"]}]}}, "r²SCAN+rVV10_structure_of_the_wurtzite_phase": {"cell_A": [[9.579, 0.0, 0.0], [0.0, 11.061, 0.0], [0.0, 0.0, 10.406]], "fractional_positions": {"Ga": "0.0030 0.0026 0.0019; 0.1679 0.2498 0.0013; 0.0004 0.1677 0.2511; 0.1676 0.4161 0.2511; 0.9990 0.0008 0.4996; 0.1675 0.2496 0.5000; 0.0027 0.1723 0.7503; 0.1708 0.4125 0.7505; 0.0008 0.4964 0.0020; 0.1692 0.7512 0.0022; 0.0028 0.6649 0.2425; 0.1670 0.9170 0.2517; 0.0011 0.5004 0.4995; 0.1659 0.7491 0.4994; 0.0229 0.6538 0.7600; 0.1655 0.9164 0.7497; 0.3334 0.9995 0.0004; 0.4989 0.2498 0.0014; 0.3333 0.1659 0.2507; 0.4991 0.4161 0.2511; 0.3334 0.9991 0.5012; 0.4992 0.2497 0.5000; 0.3333 0.1635 0.7506; 0.4958 0.4127 0.7506; 0.3334 0.5001 0.0010; 0.4974 0.7512 0.0022; 0.3333 0.6666 0.2515; 0.4996 0.9170 0.2517; 0.3334 0.4999 0.5003; 0.5009 0.7490 0.4994; 0.3333 0.6664 0.7502; 0.5011 0.9163 0.7497; 0.6637 0.0026 0.0019; 0.8334 0.2502 0.0005; 0.6662 0.1677 0.2511; 0.8333 0.4160 0.2516; 0.6677 0.0008 0.4996; 0.8334 0.2507 0.5009; 0.6639 0.1723 0.7503; 0.8333 0.4178 0.7499; 0.6659 0.4964 0.0020; 0.8334 0.7502 0.9955; 0.6638 0.6649 0.2425; 0.8333 0.9201 0.2425; 0.6657 0.5004 0.4995; 0.8334 0.7500 0.4673; 0.6438 0.6539 0.7601; 0.8332 0.9424 0.7600", "N": "0.0028 0.0018 0.1883; 0.1675 0.2499 0.1891; 0.0000 0.1678 0.4388; 0.1674 0.4160 0.4386; 0.0038 0.0080 0.6884; 0.1705 0.2490 0.6878; 0.0007 0.1685 0.9386; 0.1681 0.4156 0.9387; 0.0003 0.4969 0.1884; 0.1689 0.7514 0.1885; 0.0046 0.6639 0.4286; 0.1659 0.9164 0.4398; 0.0055 0.4930 0.6883; 0.1720 0.7497 0.6879; 0.0047 0.6637 0.9458; 0.1665 0.9167 0.9380; 0.3334 0.9997 0.1889; 0.4992 0.2499 0.1892; 0.3333 0.1654 0.4385; 0.4992 0.4161 0.4386; 0.3334 0.9981 0.6889; 0.4962 0.2491 0.6878; 0.3333 0.1657 0.9390; 0.4985 0.4156 0.9388; 0.3333 0.5004 0.1889; 0.4978 0.7514 0.1885; 0.3333 0.6663 0.4388; 0.5006 0.9164 0.4398; 0.3333 0.5000 0.6887; 0.4946 0.7496 0.6879; 0.3333 0.6663 0.9384; 0.5001 0.9167 0.9380; 0.6639 0.0018 0.1884; 0.8333 0.2498 0.1888; 0.6666 0.1678 0.4388; 0.8333 0.4175 0.4397; 0.6628 0.0081 0.6884; 0.8333 0.2514 0.6890; 0.6659 0.1685 0.9386; 0.8333 0.4167 0.9381; 0.6665 0.4969 0.1884; 0.8334 0.7502 0.1857; 0.6620 0.6639 0.4287; 0.8333 0.9219 0.4288; 0.6612 0.4931 0.6884; 0.6618 0.6638 0.9458; 0.8333 0.9224 0.9457", "As": "0.8334 0.7510 0.6851"}}, "run_times": ["one phase's search with PET-MAD, and its r²SCAN+rVV10 relaxations in our DFT code, 6 runs (96 atoms): 184 to 368 s each on 8 vCPUs (AMD EPYC 9755, Intel Xeon).", "one route's r²SCAN+rVV10 relaxations and elastic bands in our DFT code, with starts and steps from PET-MAD (96 atoms): 724 s on 8 vCPUs (AMD EPYC 9755).", "r²SCAN+rVV10 single points in our DFT code, with a search for lower electronic states and Bader charges (96 atoms): 640 s on 8 vCPUs (AMD EPYC 9755).", "the phases, bands and saddle relaxed again in r²SCAN, in our DFT code, with steps from PET-MAD (96 atoms): 898 s on 8 vCPUs (AMD EPYC 9755).", "r²SCAN single points in our DFT code, with a search for lower electronic states (96 atoms): 280 s on 8 vCPUs (AMD EPYC 9755).", "the phases, bands and saddle relaxed again in PBEsol, in our DFT code, with steps from PET-MAD (96 atoms): 596 s on 8 vCPUs (AMD EPYC 9755).", "PBEsol single points in our DFT code, with a search for lower electronic states (96 atoms): 307 s on 8 vCPUs (AMD EPYC 9755).", "the phases, bands and saddle relaxed again in LDA, in our DFT code, with steps from PET-MAD (96 atoms): 354 s on 8 vCPUs (AMD EPYC 9755).", "LDA single points in our DFT code, with a search for lower electronic states (96 atoms): 202 s on 8 vCPUs (AMD EPYC 9755).", "HSE06 single points in our DFT code, with a search for lower electronic states (96 atoms): 61 s on one H100."]}